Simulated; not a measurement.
{"formula": "Ba3Lu2TcO9", "space_group": "P-3m1", "property": "electric field gradients and quadrupole couplings", "method": {"name": "r²SCAN", "program": "dft", "known_error": "In our tests on 74 crystals, none a known magnet or with a U, 83 quadrupole couplings lay typically 10% from the measured ones, but small ones can be far off, and in four salts with nearly degenerate d orbitals Fe's Mössbauer splittings were mostly 1.6 to 3 times too large."}, "notes": ["The gradients are for atoms at rest. Vzz is the tensor's principal value of largest size. A coupling is the size of eQVzz/h, for the isotope's tabulated quadrupole moment Q (Stone, IAEA, INDC(NDS)-0833, 2021). A site's number counts its element's sites in the structure's order.", "Spin–orbit coupling is left out, which can move the gradients at and beside Lu. In our tests it moved some heavy elements' by next to nothing, and Bi's in Bi₂Se₃ by over half.", "The gradients are those of the magnetic state, whose order, uneven filling of the orbitals or slight distortion can give a site a gradient or an asymmetry that the structure's symmetry forbids. Where it makes a site's atoms differ, the largest is given. An NQR line leaves out the hyperfine field of that order, which would split it.", "The remaining notes are on the crystal's structure and ground state.", "Without a U, r²SCAN can turn an insulating oxide or halide with moments into a metal.", "r²SCAN can give a metal moments that are too large, or that the real one lacks, and can choose the wrong order."], "caution": "Some of these results are doubtful; see the notes after them.", "structure": {"cell": {"a": 5.949, "c": 7.256}, "sites": [["Ba", "1a", 0, 0, 0], ["Ba", "2d", "1/3", "2/3", 0.3209], ["Lu", "2d", "1/3", "2/3", 0.8316], ["Tc", "1b", 0, 0, 0.5], ["O", "3e", 0.5, 0, 0], ["O", "6i", 0.1541, 0.8459, 0.6493]], "relaxed_in": "r²SCAN", "starting_structure": "a guess, made by putting other elements into another crystal's structure, and relaxing or resizing it with learned potentials"}, "values": {"sites": {"Ba1": {"Vzz_1e21_V_per_m2": 3.81, "asymmetry": 0.0, "isotope": "137Ba", "quadrupole_coupling_size_MHz": 21.7, "highest_NQR_line_MHz": 10.9}, "Ba2": {"Vzz_1e21_V_per_m2": -4.19, "asymmetry": 0.0, "isotope": "137Ba", "quadrupole_coupling_size_MHz": 23.9, "highest_NQR_line_MHz": 12.0}, "Lu": {"Vzz_1e21_V_per_m2": -0.41, "asymmetry": 0.0, "isotope": "175Lu", "quadrupole_coupling_size_MHz": 34.4, "highest_NQR_line_MHz": 7.38}, "Tc": {"Vzz_1e21_V_per_m2": -11.6, "asymmetry": 0.0, "isotope": "99Tc", "quadrupole_coupling_size_MHz": 36.2, "highest_NQR_line_MHz": 6.03}, "O1": {"Vzz_1e21_V_per_m2": -2.48, "asymmetry": 0.15, "Vzz_axis": "at 15° to its shortest bond (to Lu)", "isotope": "17O", "quadrupole_coupling_size_MHz": 1.54, "highest_NQR_line_MHz": 0.459}, "O2": {"Vzz_1e21_V_per_m2": -2.32, "asymmetry": 0.93, "Vzz_axis": "at 86° to its shortest bond (to Tc)", "isotope": "17O", "quadrupole_coupling_size_MHz": 1.43, "highest_NQR_line_MHz": 0.383}}}, "ground_state": {"method": "r²SCAN", "program": "dft", "energy_above_hull_meV_per_atom": 0, "magnetic_order": "ferromagnetic", "kind_of_order_is_decided_in_this_method": false}, "notes_on_the_results": {"notes": ["By Löwdin's projections, O1's p orbital along the axis of Vzz holds 1.68 electrons, and the two across it 1.65 each on average; O2's p orbital along the axis of Vzz holds 1.68 electrons, and the two across it 1.62 each on average. These counts move charge from anions to cations, so they compare only between sites with like neighbours, and to about 0.03 electron. In our tests an imbalance of under 0.2 electron followed the gradient poorly.", "At Ba1, Ba2, Lu and Tc, a coarser mesh of k-points may change the gradient by up to a quarter, or by 0.04 × 10²¹ V/m² where it is small.", "Where the asymmetry is near 1, Vzz's sign and axis say little.", "The remaining notes are on the crystal's structure and ground state.", "The magnetic order is undecided, since the lowest states are too close to rank with confidence.", "The Tc ions lie on a symmetry axis and, by a rough count from the net moment, may have their d level partly filled. Uniform strains that split it led to no clearly lower state, but no run started from a Jahn–Teller distortion that alternates from ion to ion. So r²SCAN could have missed a gap that needs such a distortion, or an order of the orbitals or charges."]}, "run_times": {"this_property": ["r²SCAN single point with electric field gradients, 2 runs (15 atoms, spin-polarised): 43 s (525 k-points) and 73 s (972 k-points) on 16 vCPUs (Intel Xeon).", "r²SCAN single point (15 atoms, 486 k-points, spin-polarised): 72 s on 16 vCPUs (Intel Xeon).", "Together these used 50 vCPU-minutes."]}}